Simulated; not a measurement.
{"formula": "Sc3Ni4Si4", "space_group": "Immm", "property": "orbital make-up of the electronic states", "method": {"name": "r²SCAN, with Löwdin's projections of the states", "program": "our DFT code", "known_error": "In our tests on 61 crystals, our DFT code and VASP agreed within 0.05 eV on a centre and 1 point on a share nine times in ten, but another choice of orbitals often changes a share by 10 to 60% of itself, and typically moves a centre by 0.1 eV, or by 0.3 for an early metal's d and 0.7 for a metal's p."}, "notes": ["Our DFT code projects the states on free atoms' orbitals, made orthogonal by Löwdin's method, and our own script averages over energy, so counts and shares are approximate.", "A shell's centre is the mean energy of the middle 80% of its filled states, over all its element's atoms, and its marks are the means around their 10% and 90% points. Its count includes its share of the bonds, so a formally empty shell has one too.", "Energies are from the Fermi level, and states are counted down to −12 eV, or −17 for Sc 3d and Si 3p. A shell may have gaps between its marks, so its centre is a mean and needn't be a level. Weight in a distant band can pull a mark far out, and the centre too.", "Densities of states are of both spins, and are converged to about 5%, except beside narrow peaks and in dips. Those at the Fermi level are averaged over about 0.1 eV, so beside a steep edge they take in its tail.", "The rest of the states lies in shells that aren't named, such as most elements' outer s, or in no orbital, as between the atoms. Most metals' empty p shells aren't projected on, so their neighbours' counts and shares take in part of that weight.", "The d shell of Sc is wide enough to take in part of the neighbours' states, so its weight in the filled states and at the Fermi level can be too high."], "values": {"filled_shells": {"Sc 3d": {"electrons_per_atom": 2.0, "centre_eV": -2.35, "lower_mark_eV": -6.7, "upper_mark_eV": -0.4}, "Ni 3d": {"electrons_per_atom": 8.9, "centre_eV": -2.33, "lower_mark_eV": -3.9, "upper_mark_eV": -1.1}, "Si 3p": {"electrons_per_atom": 3.2, "centre_eV": -3.39, "lower_mark_eV": -6.0, "upper_mark_eV": -0.8}}, "states_at_the_fermi_level_per_eV_per_atom": 0.43, "mean_states_per_eV_per_atom_in_ranges_from_the_fermi_level": {"−1.5 to 0 eV": 0.74, "−0.3 to 0 eV": 0.45, "0 to 0.3 eV": 0.55, "0 to 1.5 eV": 0.4}, "shares_at_the_fermi_level_percent": {"Sc 3d": 36, "Ni 3d": 35, "Si 3p": 23, "the rest": 6}, "states_at_the_fermi_level_per_eV_per_atom_of_its_element": {"Sc 3d": 0.57, "Ni 3d": 0.41, "Si 3p": 0.27}}, "structure": {"cell": {"a": 3.831, "b": 6.435, "c": 12.578}, "sites": [["Sc", "2a", 0, 0, 0], ["Sc", "4j", 0.5, 0, 0.3739], ["Ni", "8l", 0, 0.3036, 0.3229], ["Si", "4h", 0, 0.1894, 0.5], ["Si", "4i", 0, 0, 0.2198]], "relaxed_in": "r²SCAN", "starting_structure": "a calculated one from the Materials Project"}, "ground_state": {"method": "r²SCAN", "program": "our DFT code", "energy_above_hull_meV_per_atom": 0, "magnetic_order": "none"}, "notes_on_the_results": {"notes": ["Within 1.5 eV of the Fermi level the density of states, per eV and atom and averaged over about 0.1 eV, is highest (1.22) at −1.35 eV. Within 1.5 eV of the Fermi level it is lowest (0.25) at +1.10 eV."]}, "run_times": {"this_property": ["Our DFT code, r²SCAN single point with density of states (11 atoms, 10×10×10 k-mesh, 18×18×18 k-mesh for the density of states): 52 s on 16 vCPUs (AMD EPYC)."]}}